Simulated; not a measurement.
{"formula": "Fe3Pt3Cu2", "space_group": "Immm", "property": "magnetic moments under pressure", "method": {"name": "r²SCAN, from cells of slightly less and more volume with the shape and atoms relaxed, at 0 K", "program": "dft", "known_error": "In our tests of r²SCAN on three strongly magnetic metals, the net moment's fall with pressure was within 12% of the measured one in two of them, but three times too small in YFe₂, and in 29 crystals whose d ln m/d ln V was 1 or more, another meta-GGA found no magnetic order in half, and typically differed by a factor of two in the rest."}, "notes": ["The values leave out spin–orbit coupling.", "The remaining notes are on the crystal's structure and ground state.", "r²SCAN puts the magnetic metals Cr, Fe and Co too low in energy beside many of their compounds, so one that has been made can seem unstable, most of all where that element is among its competing phases.", "r²SCAN can give a metal moments that are too large, or that the real one lacks, and can choose the wrong order."], "structure": {"cell": {"a": 3.708, "b": 3.793, "c": 15.189}, "sites": [["Fe", "2a", 0, 0, 0], ["Fe", "4j", 0.5, 0, 0.3713], ["Pt", "2c", 0.5, 0.5, 0], ["Pt", "4j", 0.5, 0, 0.1288], ["Cu", "4i", 0, 0, 0.2506]], "relaxed_in": "r²SCAN", "starting_structure": "a calculated one from the Alexandria database"}, "values": {"log_moment_slope_with_log_volume": 0.35, "hydrostatic_bulk_modulus_GPa": 201}, "ground_state": {"method": "r²SCAN", "program": "dft", "energy_above_hull_meV_per_atom": 51, "magnetic_order": "ferromagnetic"}, "notes_on_the_results": {"notes": ["With 2% less and more volume (steps of 0.02 in ln V), and the shape and atoms relaxed, in the same magnetic order, the pressure changes by +4.21 and −3.81 GPa, which is a bulk modulus of 201 GPa. Each 1% of volume changes a by 0.27%, b by 0.30% and c by 0.43%.", "The integral of the spin density's size, which is 1.46 μB per atom, changes by −0.71% when squeezed and by +0.68% when stretched, so d ln m/d ln V is 0.35. The net moment changes by −0.061 and +0.059 μB per formula unit."]}, "run_times": {"this_property": ["r²SCAN relaxation in a fixed cell, 6 runs (8 atoms, 1,125 k-points, spin-polarised): from 22 s (2 steps) to 73 s (3 steps) on 16 vCPUs, summing to 4.6 min."]}}